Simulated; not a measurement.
{"formula": "TlOs(PO4)2", "space_group": "P-3", "property": "electric field gradients and quadrupole couplings", "method": {"name": "r²SCAN", "program": "dft", "known_error": "These runs use the DFT code's usual PAW data, as the ground state did."}, "notes": ["The gradients are for atoms at rest. Vzz is the tensor's principal value of largest size. A coupling is the size of eQVzz/h, for the isotope's tabulated quadrupole moment Q (Stone, IAEA, INDC(NDS)-0833, 2021). A site's number counts its element's sites in the structure's order.", "Spin–orbit coupling is left out, which can move the gradients at and beside Tl and Os. In our tests it moved some heavy elements' by next to nothing, and Bi's in Bi₂Se₃ by over half.", "We haven't compared a gradient at Tl and Os with measurement, so the known error doesn't cover it.", "The gradients are those of the magnetic state, whose order, uneven filling of the orbitals or slight distortion can give a site a gradient or an asymmetry that the structure's symmetry forbids. Where it makes a site's atoms differ, the largest is given. An NQR line leaves out the hyperfine field of that order, which would split it.", "The gradient at Os depends on how its open d shell is filled, which spin–orbit coupling, left out here, can change. In our tests on four salts of Fe with nearly degenerate d orbitals, the splittings were mostly 1.6 to 3 times too large.", "The remaining notes are on the crystal's structure and ground state.", "With spin–orbit coupling a gap in r²SCAN is usually too narrow, so it needn't be nearer the real one than the gap without.", "The magnetic orders were compared without spin–orbit coupling, which is strong on Os, and can change which is lowest.", "r²SCAN can choose the wrong magnetic order, or give one to a crystal that really has none."], "caution": "The crystal's structure or ground state is in some doubt; see the notes after the results.", "structure": {"cell": {"a": 4.823, "c": 8.65}, "sites": [["Tl", "1a", 0, 0, 0], ["Os", "1b", 0, 0, 0.5], ["P", "2d", "1/3", "2/3", 0.3009], ["O", "2d", "1/3", "2/3", 0.1294], ["O", "6g", 0.0544, 0.3487, 0.3678]], "relaxed_in": "r²SCAN", "starting_structure": "a calculated one, made by putting other elements into a structure from the Materials Project or the Crystallography Open Database and relaxing it with the learned potential PET-OMat"}, "values": {"sites": {"Tl": {"Vzz_1e21_V_per_m2": 8.15, "asymmetry": 0.01}, "Os": {"Vzz_1e21_V_per_m2": -4.05, "asymmetry": 0.32, "Vzz_axis": "at 52° to its shortest bond (to O)", "isotope": "189Os", "quadrupole_coupling_size_MHz": 84.2, "highest_NQR_line_MHz": 42.8}, "P": {"Vzz_1e21_V_per_m2": -5.72, "asymmetry": 0.01}, "O1": {"Vzz_1e21_V_per_m2": 6.83, "asymmetry": 0.01, "isotope": "17O", "quadrupole_coupling_size_MHz": 4.23, "highest_NQR_line_MHz": 1.27}, "O2": {"Vzz_1e21_V_per_m2": 11.4, "asymmetry": 0.28, "isotope": "17O", "quadrupole_coupling_size_MHz": 7.07, "highest_NQR_line_MHz": 2.09}}}, "ground_state": {"method": "r²SCAN", "program": "dft", "energy_above_hull_meV_per_atom": 6, "magnetic_order": "antiferromagnetic"}, "notes_on_the_results": {"notes": ["By Löwdin's projections in the DFT code, Os's d orbitals hold 5.60 electrons, and dxy + dx²−y² − (dxz + dyz)/2 − dz² is −0.01, with z along the axis of Vzz. These counts move charge from anions to cations, so they compare only between sites with like neighbours, and to about 0.03 electron. A positive imbalance makes Vzz more positive, but uneven p orbitals, which aren't counted, often outweigh it.", "The remaining notes are on the crystal's structure and ground state.", "A non-collinear magnetic order, of which none was calculated, is likely to be lower.", "In its magnetic order, a distortion shifts atoms by up to 0.01 Å, which is averaged out in the structure that is given.", "Without a U, the gap in r²SCAN of a compound with moments on an open d shell can be several times too narrow."]}, "run_times": {"this_property": ["r²SCAN single point with electric field gradients (24 atoms, 144 k-points, spin-polarised): 31 s on 16 vCPUs (Intel Xeon).", "r²SCAN single point (24 atoms, 144 k-points, spin-polarised): 69 s on 16 vCPUs (Intel Xeon).", "Together these used 27 vCPU-minutes."]}}